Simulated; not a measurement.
{"material": "amorphous Si₇₀Al₃₀ oxynitride with 32% N", "nominal_atomic_percent": {"Al": 11.56, "N": 19.67, "O": 41.79, "Si": 26.98}, "how_its_cells_were_made": "The learned potential PET-MAD-S 1.6 cooled 6 melts of about 100 atoms (starting temperature 3700 to 4100 K) at 82 to 91 K/ps, with its pressure corrected to DFT's, to 45% of their starting temperature, and then to 300 K in a few ps. VASP, in r²SCAN+rVV10 without spin, then relaxed each glass's atoms and volume at 0 K. Springs kept the hot anions from pairing. So fast a quench leaves more disorder than a real glass has, and the composition may really crystallise or unmix.", "cell": "Number 5 of 6. One cell's values scatter about the glass's.", "atoms_in_the_cell": {"Al": 11, "N": 19, "O": 40, "Si": 26}, "structure": {"method": "A learned potential's quench, last relaxed in r²SCAN+rVV10 by our DFT code.", "cubic_cell_side_angstrom": 10.511, "positions_angstrom": {"Al": [[9.45, 1.48, 1.0], [0.42, 2.35, 8.99], [2.94, 3.34, 9.38], [7.21, 8.74, 2.53], [3.44, 8.87, 0.71], [9.06, 4.35, 4.5], [1.06, 0.09, 4.5], [2.18, 0.45, 7.45], [4.02, 6.9, 9.38], [0.53, 5.28, 0.02], [4.64, 6.99, 1.9]], "N": [[3.58, 8.35, 2.43], [5.12, 2.91, 5.38], [10.23, 2.92, 1.94], [0.78, 0.0, 6.28], [7.49, 9.44, 4.33], [3.86, 5.37, 2.09], [8.05, 2.7, 0.65], [1.41, 7.7, 6.4], [9.95, 1.06, 9.75], [6.8, 8.02, 6.79], [7.91, 3.84, 5.82], [2.3, 6.53, 4.11], [0.15, 9.08, 8.52], [10.44, 3.23, 4.68], [3.71, 8.83, 5.28], [8.96, 7.96, 2.29], [3.62, 0.93, 6.44], [5.63, 5.18, 6.81], [8.44, 5.05, 2.8]], "O": [[8.21, 10.1, 8.03], [7.99, 6.86, 4.55], [2.86, 9.42, 7.85], [10.24, 2.9, 7.27], [4.12, 7.31, 7.48], [2.0, 3.91, 3.23], [9.35, 5.05, 0.27], [4.8, 2.71, 2.63], [9.61, 0.03, 1.98], [6.13, 10.51, 6.3], [1.35, 9.07, 3.81], [1.19, 3.81, 9.71], [6.2, 3.85, 9.41], [0.56, 6.54, 9.37], [2.05, 1.79, 8.61], [4.23, 3.2, 7.95], [1.43, 1.38, 3.48], [0.67, 8.69, 0.67], [10.25, 6.09, 4.33], [5.85, 9.42, 8.98], [3.85, 3.18, 0.34], [1.19, 5.78, 1.58], [6.3, 1.2, 9.92], [6.34, 7.02, 2.5], [9.4, 8.45, 6.07], [4.73, 7.61, 0.29], [6.5, 9.69, 1.26], [2.32, 3.12, 6.16], [2.59, 7.97, 9.85], [6.13, 4.57, 1.48], [5.78, 6.33, 8.88], [3.69, 5.14, 9.13], [8.47, 1.18, 5.96], [7.9, 2.44, 8.26], [6.12, 4.98, 4.15], [8.8, 9.2, 10.41], [4.69, 0.49, 4.06], [0.87, 5.16, 6.34], [4.14, 10.36, 0.21], [6.92, 1.6, 3.95]], "Si": [[9.42, 10.08, 9.18], [3.84, 2.57, 6.46], [0.79, 3.57, 6.07], [5.32, 1.99, 3.92], [5.72, 10.29, 10.46], [6.24, 4.22, 5.57], [9.1, 6.67, 3.3], [8.56, 2.59, 6.81], [0.26, 8.97, 6.81], [7.37, 0.46, 5.02], [0.94, 8.05, 9.66], [6.75, 9.54, 7.68], [2.29, 5.43, 2.71], [5.18, 4.64, 8.45], [7.14, 2.57, 9.74], [2.74, 8.23, 3.84], [7.93, 8.2, 5.45], [9.71, 9.09, 1.27], [5.75, 6.79, 7.31], [6.71, 5.4, 2.72], [0.78, 2.83, 3.24], [2.99, 8.3, 6.75], [8.98, 3.94, 1.35], [4.44, 10.36, 5.51], [1.12, 6.4, 5.32], [4.56, 3.93, 1.56]]}}, "density": {"method": "The volume that VASP's r²SCAN+rVV10 gave after the learned potential's quench.", "known_error": "It was 4% from the measured density (root mean square) in 45 oxide glasses and dense films.", "g_per_cm3": 2.76}, "thermal_conductivity": {"method": "Calculated by the harmonic theory of Allen and Feldman, in r²SCAN+rVV10 without spin, by our plane-wave PAW DFT code. That relaxed the cell's atoms again at its volume, to 0.003 eV/Å, and found its force constants by perturbation theory, at 500 eV and Γ. They were interpolated to 4×4×4 wavevectors, with the long-ranged forces of the Born charges. A mode's diffusivity sums its couplings to the others by the heat flux, and we gave that sum's delta function a Gaussian's standard deviation of 1.7 meV, which is four spacings of the lower half of the modes. The modes have Bose–Einstein statistics, and the structure is frozen at every temperature. Anharmonicity, the long free paths of sound waves, any electrons' heat and a film's interfaces are left out.", "known_error": "It usually reads low, and it failed its check on films. For about 55 bulk oxide glasses at room temperature, it gave a median 0.8 of the measured value, and 0.65 to 1.1 for eight in ten. About a quarter of those were measured as diffusivities, which we multiplied by our own heat capacities. For 19 oxide and nitride films the median was 0.8 too, but that range was 0.5 to 1.6, and it predicted the changes between one laboratory's films no better than assuming none. In–Zn and In–Ga–Zn oxides read 0.45 to 0.75, and no oxide of Hf or Zr could be checked. Other temperatures are nearly unchecked, and the cold values can be much lower still, as Si₃N₄'s was at 100 K.", "cautions": ["Some of these results are doubtful; see the notes after them."], "at_300_k_w_per_m_k": 1.19, "along_x_y_and_z_at_300_k_w_per_m_k": [1.09, 1.32, 1.15], "by_temperature_w_per_m_k": {"100 K": 0.486, "150 K": 0.746, "200 K": 0.939, "250 K": 1.08, "300 K": 1.19, "400 K": 1.33, "500 K": 1.42, "600 K": 1.47}, "notes_on_the_results": {"cautions": ["In this cell, halving or doubling the Gaussian changes the value at 100 K by 11%."]}}, "dielectric_response": {"method": "Perturbation theory in r²SCAN+rVV10 by our DFT code, on a shifted 2×2×2 mesh, with the ions' part from the harmonic modes at Γ. One soft mode can dominate that part in a cell.", "known_error": "These weren't themselves checked against measurements. In 356 oxide cells both constants were a median 2% above those of a method in VASP, whose static constant erred by about 25% against measured oxides. That one was 1.6 to 1.8 times too high for five of nine films with much La or Zr, and only 0.4 to 0.6 of the four highest measured constants, those of Nb₂O₅, SrTa₂O₆, LaLuO₃ and a bismuth borate.", "electronic_dielectric_constant": 2.92, "static_dielectric_constant": 6.26, "mean_born_charges_e": {"Al": 2.69, "N": -2.15, "O": -1.83, "Si": 3.25}}, "run_times": ["r²SCAN+rVV10 relaxation, perturbation theory with a field and Allen–Feldman sums in our DFT code (96 atoms): 303 s on 16 vCPUs (AMD EPYC)."]}